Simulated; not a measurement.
{"formula": "Nb2SbO7F", "space_group": "Cmmm", "property": "relaxed structure and formation energy", "method": {"name": "r²SCAN", "program": "dft", "known_error": "On oxides and halides in our tests, it missed measured formation enthalpies by 0.07 eV per atom and volumes by 1% on average. Its competing phases and elements may have used any of our builds. Put on one zero, their energies agreed within 0.13 meV per atom in nine of ten, but about one magnetic run in fifty ended in another state."}, "notes": ["The values with spin–orbit coupling rest on a further run, with no atom moved. All the others leave it out.", "The hull is built from a list of measured and predicted phases of these elements, in the same method. Most of those were relaxed by a learned potential and then loosely by DFT, which in a few left the potential's cell as it was.", "In our tests the cohesive energies of 22 transition metals missed by 0.4 eV per atom on average, and a compound carries its elements' errors in proportion.", "A label such as O1 counts that element's sites, in the structure's order.", "The formation energy is relative to bcc Nb, rhombohedral Sb, O₂ molecules and F₂ molecules.", "Our list of phases has no other structure of this formula, so none was compared.", "The gap in r²SCAN is typically 20 to 30% too narrow, by our tests."], "caution": "Some of these results are doubtful; see the notes after them.", "values": {"formation_energy_eV_per_atom": -2.522, "energy_above_hull_meV_per_atom": 0, "cohesive_energy_eV_per_atom": 5.81, "band_gap_eV": 2.16, "gap_is_direct": false, "least_direct_gap_eV": 2.87, "density_g_per_cm3": 5.52, "volume_Å3_per_atom": 12.0, "magnetic_order": "none", "formation_energy_with_spin_orbit_eV_per_atom": -2.518, "band_gap_with_spin_orbit_eV": 2.16, "least_direct_gap_with_spin_orbit_eV": 2.87, "dimensions_of_bonding": 3, "is_polar": false, "nearest_neighbours_Å": {"Sb–O": 1.91, "Nb–O": 1.92, "Nb–F": 2.1}, "neighbours": {"Nb": "6 O (2 at 1.92, 2 at 2.06 and 2 at 2.08 Å) and 1 F at 2.10 Å [NbO₆F pentagonal bipyramid]", "Sb": "6 O (2 at 1.91 and 4 at 1.99 Å) [SbO₆ octahedron, angles 74 to 106°]", "O1": "2 Sb at 1.91 Å (180° apart)", "O2": "2 Nb at 1.92 Å (169° apart)", "O3": "1 Sb at 1.99 Å and 2 Nb at 2.06 and 2.08 Å", "F": "2 Nb at 2.10 Å (180° apart)"}, "shortest_distances_of_other_pairs_Å": {"Nb–Sb": 3.26, "Nb–Nb": 3.43, "Sb–Sb": 3.82}, "lowest_mixture_of_other_formulas": [{"formula": "NbSbO5", "space_group": "P-1", "share_of_atoms": 0.636, "formation_energy_eV_per_atom": -2.18, "structure_is_from": "our own calculations"}, {"formula": "NbO2F", "space_group": "P3_121", "share_of_atoms": 0.364, "formation_energy_eV_per_atom": -3.098, "structure_is_from": "our own calculations"}], "energy_above_that_mixture_meV_per_atom": -8}, "structure": {"cell": {"a": 6.45, "b": 10.726, "c": 3.817}, "sites": [["Nb", "4i", 0, 0.304, 0], ["Sb", "2a", 0, 0, 0], ["O", "2d", 0, 0, 0.5], ["O", "4j", 0, 0.3207, 0.5], ["O", "8p", 0.1871, 0.1481, 0], ["F", "2b", 0.5, 0, 0]], "relaxed_in": "r²SCAN", "before_relaxation": {"source": "a calculated one, made by putting other elements into a structure from the Materials Project or the Crystallography Open Database and relaxing it with the learned potential PET-OMat", "space_group": "Cmmm", "cell": {"a": 6.551, "b": 10.877, "c": 3.875}, "sites": [["Nb", "4i", 0, 0.3037, 0], ["Sb", "2a", 0, 0, 0], ["O", "2d", 0, 0, 0.5], ["O", "4j", 0, 0.3202, 0.5], ["O", "8p", 0.1867, 0.1483, 0], ["F", "2b", 0.5, 0, 0]]}}, "notes_on_the_results": {"notes": ["A learned potential took the relaxation's first steps, and DFT finished it. Its relaxation looked for no distortion of lower symmetry, except any that an order of spins or orbitals brings. A separate calculation of its harmonic phonons, in the same method, gave an imaginary mode. That may mean that the crystal would distort at 0 K. These values are for the structure as given.", "Through its 6 O and 1 F, Nb shares edges with 2 Nb and 1 Sb, and corners with 3 Nb and 2 Sb. Through its 6 O, Sb shares edges with 2 Nb, and corners with 4 Nb and 2 Sb (Sb–O–Sb 180°).", "The relaxed crystal is itself among the listed phases, one from our own calculations.", "No moments survive from a start with parallel spins.", "The band gap is indirect, from a point near k = (0.33, 0, 0.5) to Γ. The least direct gap lies at Γ. Here k is in the reciprocal axes of the conventional cell."]}, "run_times": {"relaxation_and_ground_state": ["r²SCAN single point, 3 runs (11 atoms): from 6 s (54 k-points) to 12 s (288 k-points) on 4 vCPUs (AMD EPYC), summing to 27 s.", "r²SCAN relaxation (11 atoms, 72 k-points, 7 steps): 14 s on 4 vCPUs (AMD EPYC).", "r²SCAN single point with band energies, 3 runs (11 atoms, 72 k-points): from 7 s (bands at 7 k-points) to 12 s (bands at 82 k-points) on 4 vCPUs (AMD EPYC), summing to 27 s.", "r²SCAN+SOC single point with band energies (11 atoms, 54 k-points, bands at 10 k-points): 13 s on 4 vCPUs (AMD EPYC).", "Together these used 5.4 vCPU-minutes."]}}